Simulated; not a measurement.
{"formula": "Zr8O3N", "space_group": "C2/m", "property": "electric field gradients and quadrupole couplings", "method": {"name": "r²SCAN", "program": "dft", "known_error": "In our tests on 74 crystals, 83 quadrupole couplings of various elements lay typically 10% from the measured ones, and within 25% four times in five, though small ones can be far off."}, "notes": ["The gradients are for atoms at rest. Vzz is the tensor's principal value of largest size. A coupling is the size of eQVzz/h, for the isotope's tabulated quadrupole moment Q (Stone, IAEA, INDC(NDS)-0833, 2021). A site's number counts its element's sites in the structure's order."], "structure": {"cell": {"a": 10.375, "b": 6.577, "c": 7.695, "beta": 132.32}, "sites": [["Zr", "4i", 0.2101, 0, 0.672], ["Zr", "4i", 0.2961, 0, 0.3331], ["Zr", "8j", 0.043, 0.2539, 0.8349], ["O", "2a", 0, 0, 0], ["O", "4f", 0.25, 0.25, 0.5], ["N", "2b", 0, 0.5, 0]], "relaxed_in": "r²SCAN", "starting_structure": "a calculated one from the Alexandria database"}, "values": {"sites": {"Zr1": {"Vzz_1e21_V_per_m2": -5.65, "asymmetry": 0.19, "isotope": "91Zr", "quadrupole_coupling_size_MHz": 24.0, "highest_NQR_line_MHz": 7.16}, "Zr2": {"Vzz_1e21_V_per_m2": 1.47, "asymmetry": 0.12, "isotope": "91Zr", "quadrupole_coupling_size_MHz": 6.25, "highest_NQR_line_MHz": 1.87}, "Zr3": {"Vzz_1e21_V_per_m2": -5.53, "asymmetry": 0.13, "isotope": "91Zr", "quadrupole_coupling_size_MHz": 23.5, "highest_NQR_line_MHz": 7.04}, "O1": {"Vzz_1e21_V_per_m2": -1.55, "asymmetry": 0.23, "isotope": "17O", "quadrupole_coupling_size_MHz": 0.959, "highest_NQR_line_MHz": 0.284}, "O2": {"Vzz_1e21_V_per_m2": -1.34, "asymmetry": 0.35, "isotope": "17O", "quadrupole_coupling_size_MHz": 0.832, "highest_NQR_line_MHz": 0.244}, "N": {"Vzz_1e21_V_per_m2": -0.5, "asymmetry": 0.07, "Vzz_axis": "along a", "isotope": "14N", "quadrupole_coupling_size_MHz": 0.247, "highest_NQR_line_MHz": 0.19}}}, "ground_state": {"method": "r²SCAN", "program": "dft", "energy_above_hull_meV_per_atom": 56, "magnetic_order": "none"}, "notes_on_the_results": {"notes": ["By Löwdin's projections, N's p orbital along the axis of Vzz holds 1.40 electrons, and the two across it 1.40 each on average. These counts move charge from anions to cations, so they compare only between sites with like neighbours, and to about 0.03 electron. In our tests an imbalance of under 0.2 electron followed the gradient poorly.", "At Zr1, Zr2, Zr3, O1 and O2, a coarser mesh of k-points may change the gradient by up to a quarter, or by 0.04 × 10²¹ V/m² where it is small."]}, "run_times": {"this_property": ["r²SCAN single point with electric field gradients, 2 runs (12 atoms): 12 s (448 k-points) and 15 s (960 k-points) on 16 vCPUs (AMD EPYC).", "r²SCAN single point (12 atoms, 500 k-points): 14 s on 16 vCPUs (AMD EPYC).", "Together these used 11 vCPU-minutes."]}}